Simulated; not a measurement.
{"formula": "GaZrSe", "space_group": "P4/nmm", "property": "relaxed structure and formation energy", "method": {"name": "r²SCAN", "program": "dft", "known_error": "On compounds other than oxides and halides in our tests, it missed measured formation enthalpies by 0.06 eV per atom and volumes by 1.6% on average. Its competing phases and elements may have used any of our builds. Put on one zero, their energies agreed within 0.13 meV per atom in nine of ten, but about one magnetic run in fifty ended in another state."}, "notes": ["A learned potential took the relaxation's first steps, and DFT finished it. No distortion of lower symmetry was looked for, except any that an order of spins or orbitals brings, so the crystal may be unstable against one.", "The hull is built from a list of measured and predicted phases of these elements, in the same method. Most of those were relaxed by a learned potential and then loosely by DFT, which in a few left the potential's cell as it was.", "In our tests the cohesive energies of 22 transition metals missed by 0.4 eV per atom on average, and a compound carries its elements' errors in proportion.", "The states at the Fermi level are averaged over about 0.1 eV.", "Our list of phases has no other structure of this formula, so none was compared."], "structure": {"origin_choice": 2, "cell": {"a": 3.683, "c": 8.579}, "sites": [["Ga", "2a", 0.75, 0.25, 0], ["Zr", "2c", 0.25, 0.25, 0.2717], ["Se", "2c", 0.25, 0.25, 0.6208]], "relaxed_in": "r²SCAN", "before_relaxation": {"source": "a calculated one from the Alexandria database", "space_group": "P4/nmm", "origin_choice": 2, "cell": {"a": 3.714, "c": 8.531}, "sites": [["Ga", "2a", 0.75, 0.25, 0], ["Zr", "2c", 0.25, 0.25, 0.2723], ["Se", "2c", 0.25, 0.25, 0.6213]]}}, "values": {"formation_energy_eV_per_atom": -1.081, "energy_above_hull_meV_per_atom": 33, "cohesive_energy_eV_per_atom": 4.77, "band_gap_eV": 0.0, "states_at_fermi_level_per_eV_per_atom": 0.49, "unenhanced_sommerfeld_coefficient_mJ_per_K2_per_mol_of_atoms": 1.14, "density_g_per_cm3": 6.85, "volume_Å3_per_atom": 19.4, "magnetic_order": "none", "dimensions_of_bonding": 3, "is_polar": false, "nearest_neighbours_Å": {"Ga–Ga": 2.6, "Zr–Se": 2.76}, "neighbours": {"Ga": "4 Ga at 2.60 Å and 4 Zr at 2.97 Å", "Zr": "5 Se (4 at 2.76 and 1 at 3.00 Å), 4 Ga at 2.97 Å and 4 Zr at 3.68 Å", "Se": "5 Zr (4 at 2.76 and 1 at 3.00 Å) [SeZr₅ square pyramid]"}, "lowest_mixture_of_other_formulas": [{"formula": "Zr2Se3", "space_group": "Cc", "share_of_atoms": 0.556, "formation_energy_eV_per_atom": -1.59, "structure_is_by_analogy": true}, {"formula": "ZrGa3", "space_group": "I4/mmm", "share_of_atoms": 0.444, "formation_energy_eV_per_atom": -0.521, "structure_is_from": "the Materials Project"}], "energy_above_that_mixture_meV_per_atom": 33}, "notes_on_the_results": {"notes": ["Through its 5 Se, Zr shares edges with 8 Zr, and corners with 4 Zr (Zr–Se–Zr 141°). That count leaves out Ga.", "The formation energy is relative to α-Ga, ω-Zr (lower in r²SCAN than its usual form) and trigonal Se.", "The relaxed crystal is itself among the listed phases, one from Alexandria.", "No lower state came from starting with parallel or opposed spins. The first, coarse run had moments, which died in the relaxation."]}, "run_times": {"relaxation_and_ground_state": ["The learned potential PET-MAD, first guess at the structure, which DFT may not use (6 atoms): 14 s on 4 vCPUs (Intel Xeon).", "r²SCAN single point, 10 runs: from 4 s (6 atoms, 256 k-points, light settings) to 35 s (6 atoms, 256 k-points, spin-polarised, light settings) on 4 vCPUs, summing to 2.4 min.", "r²SCAN single point (12 atoms, 128 k-points, spin-polarised, light settings): 9 s on 16 vCPUs (AMD EPYC).", "r²SCAN relaxation, 3 runs (6 atoms, 5 steps): from 14 s (294 k-points, spin-polarised) to 21 s (768 k-points) on 4 vCPUs (Intel Xeon), summing to 52 s.", "r²SCAN single point with band energies (6 atoms, 384 k-points, bands at 186 k-points): 16 s on 4 vCPUs (AMD EPYC).", "Together these used 17 vCPU-minutes."]}}